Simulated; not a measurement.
{"formula": "Dy2O3", "space_group": "Ia-3", "property": "point defect", "of": {"defect": "Cr on Dy's site", "site": ["Dy", "8a", 0, 0, 0]}, "method": {"name": "HSE06 supercell at one k-point, with the atoms relaxed from where r²SCAN left them after a search in PBEsol, and corrected for its size, with r²SCAN's changes of energy in a larger supercell of 160 atoms", "program": "VASP 6.6.1, with our DFT code for the band gap and the permittivities, and pydefect 0.10.1 for the correction", "known_error": "Twelve levels of V to Ni in five semiconductors, none an oxide or halide, lay 0.2 eV too near the valence band on average and up to 0.75; those tests had no larger supercell and no relaxation in the hybrid."}, "notes": ["The remaining notes are on the crystal's structure and ground state.", "Dy is calculated as trivalent, with its 4f electrons held in the core, so their moment and levels are left out. Its PAW file is pslibrary's, regenerated with an added f projector that was set by agreement with VASP.", "The gap in r²SCAN is usually too narrow, but the 4f levels that are left out, above all Pr's and Tb's, can really lie inside a wide gap, and make the real one narrower still."], "caution": "Some of these results are doubtful; see the notes after them.", "structure": {"cell": {"a": 10.598}, "sites": [["Dy", "8a", 0, 0, 0], ["Dy", "24d", 0.2825, 0, 0.25], ["O", "48e", 0.0986, 0.141, 0.6295]], "relaxed_in": "r²SCAN", "starting_structure": "a calculated one from the Materials Project"}, "values": {"host_band_gap_eV": 5.48, "stable_charges": [2, 1, 0, -1], "transition_levels": [{"charges": "+2/+1", "above_valence_band_eV": 0.47, "below_conduction_band_eV": 5.01}, {"charges": "+1/0", "above_valence_band_eV": 1.33, "below_conduction_band_eV": 4.15}, {"charges": "0/-1", "above_valence_band_eV": 4.24, "below_conduction_band_eV": 1.24}], "capture_of_a_carrier": {"charge_before": 1, "captures": "electron", "zero_phonon_line_eV": 4.15, "relaxation_energy_eV": 1.13, "mean_phonon_energy_meV": 68, "huang_rhys_factor": 16.7, "classical_barrier_to_nonradiative_capture_eV": 2.01, "emission_peak_if_radiative_eV": 3.02, "emission_width_at_300_K_eV": 0.7}}, "ground_state": {"method": "r²SCAN", "program": "our DFT code", "energy_above_hull_meV_per_atom": 0, "magnetic_order_without_4f_moments": "none"}, "notes_on_the_results": {"notes": ["Charges from +3 to −3 were calculated, in a supercell of 80 atoms whose images lie 10.6 Å apart. There, at one mean-value k-point, away from Γ, VASP relaxed 98 defect structures with PBEsol, and then, with r²SCAN, the best at each charge that the defect held. A relaxation stops, often at its first step in the second functional, once it is predicted to gain under 4 meV more in the first or 8 meV in the second, and that gain is counted. One that runs out of steps may have up to 50 meV left. The size correction (after Kumagai and Oba) uses a static permittivity of 12.8. Each of two sites of Dy had its own search through the charges. The numbers here are for the site Dy1, on which the defect costs least in r²SCAN, to within 0.05 eV, at a charge of 0.", "VASP then relaxed the perfect cell and seven of the defect's structures in HSE06, on the same lattice. The perfect cell's atoms moved by up to 0.01 Å, which gained 0.01 eV, and the defect's structures were given the same moves beforehand. The valence-band top is the perfect cell's highest level, moved by r²SCAN's step from its k-point to the true top, and the gap of 5.5 eV is HSE06's by our DFT code. The 4f electrons of Dy are held in the core, so any band edge, level or trapping that they would bring is left out.", "With r²SCAN, VASP also relaxed the states that are stable or nearly so in a larger supercell, of 160 atoms whose images lie 15.0 Å apart, and corrected them likewise. That changed their energies by 0.00 eV at +3, −0.03 eV at +2, −0.02 eV at +1, +0.01 eV at 0, 0.00 eV at −1 and −0.01 eV at −2. HSE06 wasn't run in that cell, and its energies at those charges are given the same changes.", "As the Fermi level rises through the gap, the defect's charge goes from +2 to +1, then 0, then −1. (+2/+1) lies 0.47 eV above the valence-band top and 5.01 eV below the conduction-band bottom. (+1/0) lies 1.33 eV above the valence-band top and 4.15 eV below the conduction-band bottom. (0/−1) lies 4.24 eV above the valence-band top and 1.24 eV below the conduction-band bottom.", "Counting from the valence-band top, the study from r²SCAN's energies, in the same gap, has (+3/+2) at 0.53 eV; (+2/+1) at 1.03 eV; (+1/0) at 1.77 eV; (0/−1) at 4.63 eV; (−1/−2) at 5.45 eV.", "At a charge of +2, with one unpaired electron and 81% of the atoms' spin on one Cr, it has 6 O at 1.79 to 2.07 Å, where Dy had 6 O at 2.28 Å. At a charge of +1, with two unpaired electrons and 93% of the atoms' spin on one Cr, it has 6 O at 1.95 to 2.08 Å, where Dy had 6 O at 2.28 Å. At a charge of 0, with three unpaired electrons and 98% of the atoms' spin on one Cr, it has 6 O at 2.10 Å, where Dy had 6 O at 2.28 Å. At a charge of −1, with four unpaired electrons and 98% of the atoms' spin on one Cr, it has 6 O at 2.14 to 2.39 Å, where Dy had 6 O at 2.28 Å.", "The defect's own relaxation in HSE06 gained 0.06 eV at +3, 0.05 eV at +2, 0.02 eV at +1, 0.00 eV at 0, 0.01 eV at −1, 0.01 eV at −2 and 0.04 eV at −3.", "At a charge of +1 the defect can capture an electron from the conduction-band bottom, which frees 4.15 eV. The atoms then move, by 1.7 amu^½ Å in mass-weighted distance, and give 1.13 eV to phonons, so the emission peaks at 3.02 eV. Of that relaxation, 0.34 eV is the correction for the cell's size, mostly for the ions' polarisation beyond it. The motion and its forces are only those within the cell. By the forces that set off that motion, the phonons' mean energy is 68 meV, and so the Huang–Rhys factor is 17. That makes the band 0.65 eV wide at half its height in the cold, and 0.70 eV at 300 K. The two states' parabolas cross 2.0 eV up, which is the classical barrier to capture without light. Any error in HSE06's gap passes into these energies. Stiff modes rule the phonons' mean energy, so the Huang–Rhys factor is a lower bound. This isn't the light of a transition within Cr's own d or f shells, which wasn't calculated. In our one test, HSE06 put the emission of C in GaN 0.6 eV too low.", "At a charge of +1, −1 and −2 at least one starting structure didn't settle, or rearranged the whole cell, and is left out. Where Cr has a partly filled d or f shell, its levels are less sure, since its starting structures and spins are r²SCAN's, and a hybrid too can misplace such a shell.", "The levels on the other site are only for information, and are from r²SCAN's energies in the first supercell, counted from HSE06's valence-band top. On Dy2 it costs 0.44 eV more in mid-gap, and has (+3/+2) at 0.84 eV; (+2/+1) at 1.46 eV; (+1/0) at 2.20 eV; (0/−1) at 4.10 eV; (−1/−2) at 5.40 eV.", "Places off the site weren't searched at a charge of +3, and so small an ion may lie lower at one. Only the nearest neighbours are listed, so longer bonds may be left out. An element's sites are numbered in the order in which the structure lists them.", "HSE06 often makes so wide a gap too narrow, by a few tenths of an eV or, in the widest, by over 2 eV, so levels may lie further from one edge or both than is given, and one just inside the true gap may be missed.", "The remaining notes are on the crystal's structure and ground state.", "Only estimates put some other structures of this formula higher, so one may still be lower. They rest partly on a stored DFT result in VASP's r²SCAN+rVV10, shifted by a fit to the scale of our DFT code's r²SCAN, and partly on a structure that a learned potential relaxed, and DFT didn't."]}, "run_times": {"this_property": ["Our DFT code, r²SCAN single point (40 atoms, 3×3×3 k-mesh): 10 s on 4 vCPUs (AMD EPYC).", "Our DFT code, HSE06 single point with band energies (40 atoms, 2×2×2 k-mesh, bands at 2 k-points): 2.6 min on 16 vCPUs (AMD EPYC).", "Our DFT code, r²SCAN single point with band energies (40 atoms, 32 k-points, bands at 4 k-points): 18 s on 4 vCPUs (AMD EPYC).", "Our DFT code, r²SCAN DFPT Γ-point phonons, permittivity and Born charges with their ground state (40 atoms, 3×3×3 k-mesh): 9.3 min on 16 vCPUs (AMD EPYC).", "pydefect, finite-size charge corrections, 92 runs: 1 to 4 s each on 4 vCPUs, summing to 3.6 min.", "Its runs, timed or not, include those on the perfect crystal, and the semilocal search for the defect's structures."]}}